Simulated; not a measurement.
{"subject": "Diffusion of Al in place of Si, with one Si vacancy, along the coherent interface of C54 TiSi2(001) with O-terminated α-quartz SiO2(0001)", "series": ["Vacancies, alone or with a guest, diffusing along the coherent interface of C54 TiSi2(001) with O-terminated α-quartz SiO2(0001), in which the moving element changes", "Diffusion of Al in place of Si, with one Si vacancy, along interfaces of TiSi2 (C54), in which the liner or cap changes"], "method": "Plane-wave PAW r²SCAN, at a cutoff of 540 eV, with no spin–orbit coupling, zero-point energy, tunnelling or entropy. The periodic cell has 108 sites and one defect, 8.2 Å from its images. Its size is fixed, as are the atoms at its second interface, 12.8 Å away through the TiSi2 and 11.5 Å on the other side. The perfect crystal's cell has 96 sites, and meshes that are about as dense. A learned potential proposed the defect's forms and the hops between them, some of several atoms at once, from 4.5 Å into the TiSi2, where heights are negative, to 1.0 Å beyond the interface. Any Si site of the SiO2 in that zone counted as the wire's do. The guest wasn't tried on the other sites of the SiO2 or inside that, where it may lie lower. An optimiser of ours then relaxed on r²SCAN's forces the forms that might be lowest, and the forms and saddles of the lowest routes, aiming at 0.03 eV/Å, on 6 k-points and with a Gaussian smearing of 0.25 eV. Those runs had no spin. It passed by those of the host's hops that the potential, corrected by the case's DFT results, put about 0.3 eV or more under their route's top. For some lesser hop it found only a path that stays under the route's top, and no saddle. Hops in which atoms pass from site to site in a ring round the cell, or that take an antisite about half its width from the rest of the defect, were left out. Each relaxed hop was traced from end to end, in steps that move no atom by more than about 1 Å, so a short one may have no points but its ends and its top. No frequencies were calculated. Each energy is a single point on 41 k-points, with a search for lower electronic states, extrapolated from a smearing of 0.15 eV. There the program solves a few k-points and interpolates to the rest, and the search's trials take a coarser mesh. The other methods are such single points on r²SCAN's deciding structures, on 41 k-points, scaled to their own volume of TiSi2: PBEsol (510 eV, lengths × 0.996) and RPBE (510 eV, lengths × 1.0114). Lengths, charges and moments are r²SCAN's. A route is a chain of hops that carries Al on without end, at least partly along the named direction, and its migration barrier is its highest point over that defect's lowest form. A guest and its vacancy or extra atom travel together, within about half the cell's width, so routes on which they part are left out. Of the host's atoms only Si was sent from site to site, so forms and routes with antisites weren't sought, though any that turned up count. They could raise or lower the barrier. Each migration barrier counts from the lowest state in its own cell, so where the interface binds the mover it can have a higher one than the crystal and still carry more.", "known_errors": "In random cases without a gap, a second search, twice as hard and on another potential, changed the easiest direction's value by 0.03 eV on average (2% of the mean value), and by over 0.1 eV in 4 of 32, and the other direction's by 0.02 eV on average (1% of the mean value), and by over 0.1 eV in 3 of 32. In tests, mostly of metals' grain boundaries, a new search in a cell of about twice the area changed the easiest direction's value by 0.15 eV on average (8% of the mean value), and by over 0.1 eV in 7 of 12, and the other direction's by 0.13 eV on average (6% of the mean value), and by over 0.1 eV in 3 of 11. One ordered boundary or interface at 0 K isn't a real one, which is more disordered and has many routes. ", "lab_check": "This sort missed its lab check, of activation energies along wires' interfaces. Differences between liners or caps were off by 0.39 eV, or 128% of their measured size. Real liners and caps are often amorphous, and ours are crystals.", "clean_interface": {"method": "r²SCAN", "surface_cells_of_wire_and_partner": [1, 1], "angle_between_their_shortest_lattice_vectors_deg": 0.1, "wire_strain_percent": 0, "partner_principal_strains_percent": [-2.9, -3.4], "wire_thickness_A": 12.8, "partner_thickness_A": 11.4, "wire_atoms_in_a_full_layer": 9, "wire_atoms_added_at_the_interface": -6, "wires_outer_layers": [{"atoms": 3, "spacing_from_the_partners_first_layer_A": 0.36}, {"atoms": 9, "spacing_from_the_partners_first_layer_A": 2.23}], "pairs_across_the_interface": {"Si-O": {"shortest_A": 1.65, "within_2.12_A": {"pairs_per_nm2": 6.8, "mean_A": 1.7}}, "Si-Si": {"shortest_A": 2.88}, "Ti-O": {"shortest_A": 1.94, "within_2.71_A": {"pairs_per_nm2": 11.9, "mean_A": 2.22}}, "Ti-Si": {"shortest_A": 2.91, "within_3.25_A": {"pairs_per_nm2": 3.4, "mean_A": 3.07}}}, "work_of_parting_one_layer_within_the_wire_J_m2": 3.26, "found_by": "learned potentials' searches over translations and the number of the wire's formula units, with the lowest forms relaxed in r²SCAN. The orientation and termination were chosen, and the interface was kept sharp."}, "in_the_perfect_crystal": [{"defect": "Al in place of Si, with one Si vacancy", "searched": {"PET-MAD": {"starts": 48, "forms": 20, "paths": 64}, "r²SCAN": {"forms": 20, "paths": 9, "further_tops_looked_at": 4}}, "forms": [{"form": "A", "Al": {"neighbours_A": {"Si": [2.55, 2.55, 2.73, 2.74, 2.74, 3.14, 3.15, 3.16, 3.18], "Ti": [2.61, 2.61, 2.78, 2.78, 2.83]}, "next_atom_beyond_those_A": 4.19, "Voronoi_volume_A3": 14.3, "from_the_nearest_Si_site_A": 0.01, "Bader_charge_e": 0.98}, "emptiest_Si_site_before_it_was_emptied": {"neighbours_A": {"Si": [2.52, 2.52, 2.67, 2.79, 2.79, 3.19, 3.19, 3.19, 3.19], "Ti": [2.55, 2.55, 2.74, 2.74, 2.78]}, "next_atom_beyond_those_A": 4.18, "Voronoi_volume_A3": 13.9}, "nearest_atom_to_that_site_now_A": 2.52, "Al_to_that_A": 5.33, "over_the_lowest_form_eV": {"r²SCAN": 0.0}}, {"form": "B", "Al": {"neighbours_A": {"Si": [2.58, 2.67, 2.7, 2.76, 3.0, 3.06, 3.19, 3.21], "Ti": [2.62, 2.64, 2.78, 2.8, 2.81]}, "next_atom_beyond_those_A": 4.16, "Voronoi_volume_A3": 15.9, "from_the_nearest_Si_site_A": 0.06, "Bader_charge_e": 0.74}, "emptiest_Si_site_before_it_was_emptied": {"neighbours_A": {"Si": [2.52, 2.52, 2.67, 2.79, 2.79, 3.19, 3.19, 3.19, 3.19], "Ti": [2.55, 2.55, 2.74, 2.74, 2.78]}, "next_atom_beyond_those_A": 4.18, "Voronoi_volume_A3": 13.9}, "nearest_atom_to_that_site_now_A": 2.47, "Al_to_that_A": 2.47, "over_the_lowest_form_eV": {"r²SCAN": 0.01}}, {"form": "C", "Al": {"neighbours_A": {"Si": [2.55, 2.55, 2.72, 2.73, 2.75, 3.14, 3.15, 3.17, 3.17], "Ti": [2.6, 2.6, 2.78, 2.8, 2.82]}, "next_atom_beyond_those_A": 4.22, "Voronoi_volume_A3": 14.3, "from_the_nearest_Si_site_A": 0.04, "Bader_charge_e": 0.97}, "emptiest_Si_site_before_it_was_emptied": {"neighbours_A": {"Si": [2.52, 2.52, 2.67, 2.79, 2.79, 3.19, 3.19, 3.19, 3.19], "Ti": [2.55, 2.55, 2.74, 2.74, 2.78]}, "next_atom_beyond_those_A": 4.18, "Voronoi_volume_A3": 13.9}, "nearest_atom_to_that_site_now_A": 2.52, "Al_to_that_A": 4.72, "over_the_lowest_form_eV": {"r²SCAN": 0.04}}, {"form": "D", "Al": {"neighbours_A": {"Si": [2.55, 2.56, 2.72, 2.75, 2.76, 3.14, 3.16, 3.17, 3.17], "Ti": [2.6, 2.61, 2.79, 2.8, 2.81]}, "next_atom_beyond_those_A": 4.21, "Voronoi_volume_A3": 14.3, "from_the_nearest_Si_site_A": 0.04, "Bader_charge_e": 0.94}, "emptiest_Si_site_before_it_was_emptied": {"neighbours_A": {"Si": [2.52, 2.52, 2.67, 2.79, 2.79, 3.19, 3.19, 3.19, 3.19], "Ti": [2.55, 2.55, 2.74, 2.74, 2.78]}, "next_atom_beyond_those_A": 4.18, "Voronoi_volume_A3": 13.9}, "nearest_atom_to_that_site_now_A": 2.52, "Al_to_that_A": 5.41, "over_the_lowest_form_eV": {"r²SCAN": 0.05}}, {"form": "E", "Al": {"neighbours_A": {"Si": [2.55, 2.55, 2.73, 2.76, 2.76, 3.14, 3.14, 3.17, 3.17], "Ti": [2.61, 2.61, 2.79, 2.79, 2.79]}, "next_atom_beyond_those_A": 4.21, "Voronoi_volume_A3": 14.3, "from_the_nearest_Si_site_A": 0.03, "Bader_charge_e": 0.9}, "emptiest_Si_site_before_it_was_emptied": {"neighbours_A": {"Si": [2.52, 2.52, 2.67, 2.79, 2.79, 3.19, 3.19, 3.19, 3.19], "Ti": [2.55, 2.55, 2.74, 2.74, 2.78]}, "next_atom_beyond_those_A": 4.18, "Voronoi_volume_A3": 13.9}, "nearest_atom_to_that_site_now_A": 2.52, "Al_to_that_A": 4.78, "over_the_lowest_form_eV": {"r²SCAN": 0.09}}], "main_hops": [{"hop": 1, "between_forms": ["B", "B"], "atoms_that_move_A": [["Al", 2.42]], "Al_at_the_top": {"neighbours_A": {"Ti": [2.53, 2.54], "Si": [2.63, 2.63, 2.64, 2.64]}, "next_atom_beyond_those_A": 3.27, "Voronoi_volume_A3": 17.8, "Bader_charge_e": 0.8}, "top_over_its_two_ends_eV": {"r²SCAN": [0.54, 0.54]}, "top_over_the_lowest_form_eV": {"r²SCAN": 0.55}}, {"hop": 2, "between_forms": ["E", "one that isn't listed"], "atoms_that_move_A": [["Si", 2.69]], "Si_at_the_top": {"neighbours_A": {"Si": [2.3, 2.42], "Ti": [2.51, 2.52, 2.55, 2.69]}, "next_atom_beyond_those_A": 3.19, "Voronoi_volume_A3": 16.8, "Bader_charge_e": -0.77}, "top_over_the_lowest_form_eV": {"r²SCAN": 0.73}}, {"hop": 3, "between_forms": ["C", "D"], "atoms_that_move_A": [["Si", 2.56]], "Si_at_the_top": {"neighbours_A": {"Ti": [2.44, 2.45], "Si": [2.6, 2.62, 2.68, 2.71]}, "next_atom_beyond_those_A": 3.19, "Voronoi_volume_A3": 17.5, "Bader_charge_e": -0.51}, "top_over_its_two_ends_eV": {"r²SCAN": [0.73, 0.72]}, "top_over_the_lowest_form_eV": {"r²SCAN": 0.77}}], "lowest_route_in_any_direction": {"hops_in_a_repeat": 36, "repeat_A": 4.75, "highest_hop": 3, "migration_barrier_eV": {"r²SCAN": 0.77, "PBEsol": 0.8, "RPBE": 0.71}}}], "at_the_interface": [{"defect": "Al in place of Si, with one Si vacancy", "searched": {"PET-MAD": {"starts": 206, "forms": 207, "paths": 243}, "r²SCAN": {"forms": 24, "paths": 7, "further_tops_looked_at": 3}}, "forms": [{"form": "A", "Al": {"height_A": 0.63, "neighbours_A": {"O": [1.71, 1.78]}, "next_atom_beyond_those_A": 2.46, "Voronoi_volume_A3": 12.3, "from_the_nearest_Si_site_A": 0.16, "Bader_charge_e": 2.34}, "emptiest_Si_site_before_it_was_emptied": {"height_A": 0.41, "neighbours_A": {"O": [1.65, 1.75]}, "next_atom_beyond_those_A": 2.29, "Voronoi_volume_A3": 12.3}, "nearest_atom_to_that_site_now_A": 1.24, "Al_to_that_A": 4.72, "host_atoms_well_off_their_sites": 2, "over_the_lowest_form_eV": {"r²SCAN": 0.0}}, {"form": "B", "Al": {"height_A": 0.33, "neighbours_A": {"O": [1.72, 1.84]}, "next_atom_beyond_those_A": 2.48, "Voronoi_volume_A3": 14.9, "from_the_nearest_Si_site_A": 0.43, "Bader_charge_e": 2.23}, "emptiest_Si_site_before_it_was_emptied": {"height_A": -1.35, "neighbours_A": {"Si": [2.29, 2.49, 2.55, 2.76, 2.93], "Ti": [2.56, 2.65, 2.78, 2.92]}, "next_atom_beyond_those_A": 3.14, "Voronoi_volume_A3": 15.5}, "nearest_atom_to_that_site_now_A": 1.31, "Al_to_that_A": 2.01, "host_atoms_well_off_their_sites": 1, "over_the_lowest_form_eV": {"r²SCAN": 0.06}}, {"form": "C", "Al": {"height_A": 1.09, "neighbours_A": {"O": [1.74, 1.81, 1.87]}, "next_atom_beyond_those_A": 2.5, "Voronoi_volume_A3": 11.3, "from_the_nearest_Si_site_A": 1.2, "Bader_charge_e": 2.43}, "emptiest_Si_site_before_it_was_emptied": {"height_A": 0.52, "neighbours_A": {"O": [1.68, 1.73]}, "next_atom_beyond_those_A": 2.36, "Voronoi_volume_A3": 11.6}, "nearest_atom_to_that_site_now_A": 1.63, "Al_to_that_A": 4.28, "host_atoms_well_off_their_sites": 1, "over_the_lowest_form_eV": {"r²SCAN": 0.2}}, {"form": "D", "Al": {"height_A": 0.79, "neighbours_A": {"O": [1.73, 1.8, 1.81]}, "next_atom_beyond_those_A": 2.55, "Voronoi_volume_A3": 10.1, "from_the_nearest_Si_site_A": 2.16, "Bader_charge_e": 2.48}, "emptiest_Si_site_before_it_was_emptied": {"height_A": 0.41, "neighbours_A": {"O": [1.65, 1.75]}, "next_atom_beyond_those_A": 2.29, "Voronoi_volume_A3": 12.3}, "nearest_atom_to_that_site_now_A": 1.64, "Al_to_that_A": 2.83, "host_atoms_well_off_their_sites": 1, "over_the_lowest_form_eV": {"r²SCAN": 0.64}}], "main_hops": [{"hop": 1, "between_forms": ["D", "C"], "atoms_that_move_A": [["Al", 2.36], ["O", 1.12], ["O", 0.98]], "Al_at_the_top": {"height_A": 0.97, "neighbours_A": {"O": [1.76, 1.95, 1.97]}, "next_atom_beyond_those_A": 2.38, "Voronoi_volume_A3": 11.6, "Bader_charge_e": 2.39}, "top_over_its_two_ends_eV": {"r²SCAN": [1.42, 1.86]}, "top_over_the_lowest_form_eV": {"r²SCAN": 2.06}}], "lowest_route_along_[110]": {"hops_in_a_repeat": 17, "repeat_A": {"[110]": 7.11, "the normal to [110]": 4.13}, "highest_hop": 1, "migration_barrier_eV": {"r²SCAN": 2.06, "PBEsol": 1.64, "RPBE": 1.91}}, "lowest_route_along_the_normal_to_[110]": {"hops_in_a_repeat": 17, "repeat_A": {"[110]": 7.11, "the normal to [110]": 4.13}, "highest_hop": 1, "migration_barrier_eV": {"r²SCAN": 2.06, "PBEsol": 1.64, "RPBE": 1.91}}}], "result": {"in the perfect crystal": {"migration_barrier_eV": {"r²SCAN": 0.77, "PBEsol": 0.8, "RPBE": 0.71}}, "along [110]": {"migration_barrier_eV": {"r²SCAN": 2.06, "PBEsol": 1.64, "RPBE": 1.91}}, "along the normal to [110]": {"migration_barrier_eV": {"r²SCAN": 2.06, "PBEsol": 1.64, "RPBE": 1.91}}, "segregation_energy_eV_negative_if_bound": {"r²SCAN": -3.8, "PBEsol": -3.97, "RPBE": -3.71}, "easiest_top_over_the_lowest_state_in_the_perfect_crystal_eV": {"r²SCAN": -1.74, "PBEsol": -2.33, "RPBE": -1.81}, "easiest_direction_less_the_perfect_crystal_eV": {"r²SCAN": 1.3, "PBEsol": 0.84, "RPBE": 1.19}, "agreement": "The methods agree on the sign. In r²SCAN, PBEsol and RPBE the migration barrier is higher along the interface. They span 0.46 eV, or 35% of the largest.", "with_the_segregation_energy_counted": {"about": "That difference plus the segregation energy is the change in the activation energy of the flux that this defect carries, while it's dilute and in equilibrium with the perfect crystal. A strongly bound one soon fills its sites, and then gains less. Another defect may carry more.", "easiest_direction_less_the_perfect_crystal_eV": {"r²SCAN": -2.5, "PBEsol": -3.13, "RPBE": -2.52}, "agreement": "The methods agree on the sign. In r²SCAN, PBEsol and RPBE that flux has a lower activation energy along the interface. They span 0.63 eV, or 20% of the largest."}, "log10_rates": {"about": "The common logarithm of (kT/h) exp(−E/kT), per second, with that migration barrier as E. The prefactor is assumed, and entropies and correlation are left out, so it may be off by a few powers of ten. It's for a defect that is already there.", "at_100_C": {"easiest direction": {"r²SCAN": -14.9, "PBEsol": -9.3, "RPBE": -12.9, "spread": 5.6}, "perfect crystal": {"r²SCAN": 2.5, "PBEsol": 2.1, "RPBE": 3.3, "spread": 1.2}}, "at_400_C": {"easiest direction": {"r²SCAN": -2.3, "PBEsol": 0.9, "RPBE": -1.2, "spread": 3.2}, "perfect crystal": {"r²SCAN": 7.4, "PBEsol": 7.2, "RPBE": 7.8, "spread": 0.6}}}}, "structures": {"of": "Al in place of Si, with one Si vacancy, at the interface, relaxed in r²SCAN", "cell_A": [[7.1153, 4.1324, 0.0], [-7.1577, 4.1324, 0.0], [-1.769, 0.4366, 24.2586]], "interface_at_z_A": 12.13, "symbols": "Ti Ti Ti O O O O O O Si Si Si Si Si Si Si Si Si Ti Ti Ti Ti Ti Ti Ti Ti Ti Ti Ti Ti Ti Ti Ti Ti O O O O O O O O O O O O O O O O O O O O O O O O O O O O O O Si Si Si Si Si Si Si Si Si Si Si Si Si Si Si Si Si Si Si Si Si Si Si Si Si Si Si Si Si Si Si Si Si Si Si Si Si Si Si Si Si Si Al", "lowest_form_A": [[-0.74, 3.1, 24.09], [-3.14, 7.23, 24.09], [-5.5, 3.09, 24.1], [-2.79, 7.75, 22.32], [-5.15, 3.6, 22.32], [-0.38, 3.61, 22.32], [-4.78, 6.1, 22.79], [-0.05, 6.12, 22.8], [-2.4, 2.0, 22.81], [-5.93, 4.08, 0.25], [-3.81, 5.6, 0.04], [-1.17, 4.09, 0.25], [0.94, 5.61, 0.06], [3.59, 4.08, 0.24], [-1.42, 1.47, 0.06], [-2.28, 0.86, 21.63], [-4.68, 4.95, 21.62], [0.07, 4.98, 21.63], [-0.17, 0.66, 2.2], [-2.58, 4.79, 2.2], [2.18, 4.79, 2.2], [-4.93, 4.79, 4.41], [-0.16, 4.78, 4.42], [4.6, 4.78, 4.4], [1.01, 6.84, 6.52], [-1.35, 2.69, 6.52], [3.41, 2.69, 6.55], [-3.65, 2.7, 8.61], [1.04, 2.73, 8.76], [-1.29, 6.79, 8.72], [2.37, 4.82, 10.91], [-0.11, 0.53, 10.92], [-2.66, 4.6, 10.99], [-4.97, 4.23, 12.79], [2.4, 4.56, 12.98], [-6.99, 4.49, 12.92], [-2.95, 4.65, 13.03], [-2.91, 6.94, 14.13], [-5.16, 2.82, 13.97], [-0.41, 2.79, 13.47], [3.91, 5.55, 14.93], [-5.57, 5.56, 14.76], [-0.89, 5.38, 14.81], [-3.26, 4.75, 15.63], [1.51, 4.77, 15.48], [-0.81, 0.84, 15.43], [4.38, 3.63, 16.78], [-5.38, 3.71, 16.75], [-0.46, 3.59, 16.74], [-4.78, 6.18, 17.28], [-0.01, 6.07, 17.28], [-2.3, 1.93, 17.37], [2.44, 4.26, 18.58], [-7.18, 4.19, 18.63], [-2.32, 4.22, 18.59], [-2.88, 6.66, 19.17], [-5.23, 2.56, 19.13], [-0.4, 2.56, 19.17], [-3.16, 1.37, 20.36], [-5.55, 5.43, 20.34], [-0.8, 5.49, 20.36], [-3.17, 4.82, 21.07], [1.57, 4.86, 21.05], [-7.93, 4.87, 21.1], [-4.95, 3.37, 2.28], [2.2, 2.05, 2.26], [-0.19, 3.37, 2.29], [-0.2, 6.18, 2.26], [4.56, 3.36, 2.28], [-2.56, 2.06, 2.26], [2.25, 6.16, 4.39], [-2.59, 3.39, 4.38], [-0.11, 2.04, 4.4], [2.18, 3.39, 4.38], [-2.52, 6.16, 4.4], [-0.22, 7.52, 4.38], [3.36, 5.43, 6.51], [-3.69, 4.13, 6.52], [1.01, 1.33, 6.56], [1.05, 4.08, 6.56], [-1.39, 5.44, 6.56], [5.82, 4.08, 6.54], [3.48, 4.07, 8.67], [-1.28, 1.31, 8.68], [-6.11, 4.09, 8.66], [-3.74, 5.47, 8.75], [-1.4, 4.05, 8.64], [1.2, 5.47, 8.61], [4.62, 3.43, 10.72], [-2.44, 1.94, 10.71], [-4.94, 3.3, 10.6], [2.11, 1.92, 10.88], [-0.58, 2.92, 11.78], [-0.15, 4.94, 10.49], [-2.44, 5.43, 14.41], [2.42, 5.48, 14.35], [0.03, 1.39, 14.18], [4.84, 5.03, 16.13], [-4.76, 5.05, 16.13], [0.03, 4.97, 16.08], [3.39, 3.12, 17.96], [0.89, 7.22, 17.97], [-1.36, 3.08, 17.98], [-2.3, 5.3, 19.8], [2.46, 5.33, 19.79], [-7.06, 5.3, 19.81], [3.25, 3.01, 12.76]], "top_of_the_easiest_route_A": [[-0.74, 3.1, 24.09], [-3.14, 7.23, 24.09], [-5.5, 3.09, 24.1], [-2.79, 7.75, 22.32], [-5.15, 3.6, 22.32], [-0.38, 3.61, 22.32], [-4.78, 6.1, 22.79], [-0.05, 6.12, 22.8], [-2.4, 2.0, 22.81], [-5.93, 4.08, 0.25], [-3.81, 5.6, 0.04], [-1.17, 4.09, 0.25], [0.94, 5.61, 0.06], [3.59, 4.08, 0.24], [-1.42, 1.47, 0.06], [-2.28, 0.86, 21.63], [-4.68, 4.95, 21.62], [0.07, 4.98, 21.63], [-0.2, 0.59, 2.2], [-2.6, 4.72, 2.2], [2.16, 4.72, 2.2], [-4.92, 4.69, 4.41], [-0.18, 4.7, 4.42], [4.59, 4.69, 4.41], [1.0, 6.7, 6.53], [-1.36, 2.55, 6.54], [3.38, 2.56, 6.55], [-3.66, 2.52, 8.68], [1.1, 2.55, 8.64], [-1.36, 6.68, 8.79], [2.22, 4.59, 10.94], [0.02, 0.49, 10.93], [-2.57, 4.43, 10.95], [-4.88, 4.39, 12.77], [2.71, 4.97, 12.9], [-6.86, 4.61, 12.94], [-2.85, 4.66, 12.94], [-2.4, 7.18, 13.06], [-5.0, 3.02, 14.1], [-1.2, 2.36, 13.82], [3.87, 5.42, 14.94], [-5.88, 5.85, 14.94], [-0.96, 5.66, 14.73], [-3.43, 5.56, 15.24], [1.36, 4.79, 15.33], [-0.87, 0.42, 15.49], [4.28, 3.64, 16.88], [-5.12, 3.88, 16.68], [-0.6, 3.82, 16.69], [-4.85, 6.26, 17.39], [0.12, 6.26, 17.15], [-2.24, 1.98, 17.3], [2.4, 4.34, 18.63], [-7.07, 4.32, 18.52], [-2.38, 4.26, 18.6], [-2.91, 6.7, 19.25], [-5.16, 2.66, 19.08], [-0.39, 2.64, 19.12], [-3.16, 1.43, 20.38], [-5.54, 5.48, 20.35], [-0.81, 5.48, 20.34], [-3.17, 4.8, 21.09], [1.57, 4.95, 21.06], [-7.96, 4.88, 21.0], [-4.97, 3.3, 2.28], [2.18, 1.98, 2.26], [-0.22, 3.3, 2.28], [-0.22, 6.12, 2.27], [4.54, 3.3, 2.28], [-2.58, 1.98, 2.26], [2.24, 6.08, 4.4], [-2.58, 3.3, 4.39], [-0.12, 1.94, 4.4], [2.18, 3.3, 4.38], [-2.52, 6.08, 4.41], [-0.23, 7.44, 4.38], [3.34, 5.29, 6.55], [-3.7, 3.95, 6.54], [0.98, 1.17, 6.52], [1.04, 3.97, 6.53], [-1.41, 5.32, 6.57], [5.79, 3.93, 6.55], [3.48, 3.95, 8.71], [-1.28, 1.1, 8.67], [-6.07, 3.94, 8.66], [-3.72, 5.26, 8.71], [-1.28, 3.93, 8.68], [1.02, 5.29, 8.66], [-2.55, -0.95, 11.25], [-4.92, 3.19, 10.69], [-2.34, 1.79, 10.74], [-0.16, 3.21, 10.73], [-0.03, 5.87, 10.77], [2.38, 1.93, 10.77], [-2.39, 5.82, 14.0], [2.31, 5.59, 14.35], [-0.13, 1.27, 14.3], [4.85, 4.95, 16.2], [-4.8, 5.34, 16.07], [-0.08, 5.16, 16.0], [3.32, 3.16, 18.08], [1.05, 7.38, 17.86], [-1.38, 3.17, 17.96], [-2.32, 5.32, 19.83], [2.45, 5.44, 19.81], [-7.04, 5.37, 19.77], [4.48, 5.76, 13.1]]}, "run_times": ["search for forms and paths on the learned potential PET-MAD (107 atoms): 3,640 s on 16 vCPUs (AMD EPYC).", "force constants on the learned potential PET-MAD, from which DFT's optimiser starts, 9 runs (107 atoms): 28 to 150 s each on 8 vCPUs (AMD EPYC, Intel Xeon).", "r²SCAN relaxations of forms, paths and saddles in the DFT code, 10 runs (107 atoms): 11 to 143 s each on one H100.", "search for forms and paths on the learned potential PET-MAD, 17 runs (95 to 107 atoms): 2 to 1,014 s each on 8 vCPUs (AMD EPYC, Intel Xeon).", "r²SCAN single point, with a search for lower electronic states, in the DFT code, 15 runs (95 to 108 atoms): 496 to 941 s each on 8 vCPUs (AMD EPYC, AMD EPYC 9755).", "PBEsol stresses of the perfect crystal, for its lattice, in the DFT code (6 atoms): 76 s on 16 vCPUs (AMD EPYC).", "PBEsol single point, with a search for lower electronic states, in the DFT code, 9 runs (95 to 108 atoms): 262 to 450 s each on 8 vCPUs (AMD EPYC, AMD EPYC 9755, Intel Xeon).", "RPBE stresses of the perfect crystal, for its lattice, in the DFT code (6 atoms): 59 s on 16 vCPUs (AMD EPYC).", "RPBE single point, with a search for lower electronic states, in the DFT code, 9 runs (95 to 108 atoms): 208 to 402 s each on 8 vCPUs (AMD EPYC, AMD EPYC 9755).", "r²SCAN relaxations of forms, paths and saddles in the DFT code, 29 runs (95 atoms): 194 to 626 s each on 8 vCPUs (AMD EPYC 9755)."]}